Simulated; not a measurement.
{"formula": "Ni2W(CN)8", "space_group": "I4/mcm", "property": "surface energy and band edges", "of": {"face": "(1 0 1)", "termination": "C, with C (out of CN) at 0.69 Å, N (out of CN) at 0.78 Å and N at 1.76 Å beneath it as cut"}, "method": {"name": "r²SCAN on a slab, with HSE06 for the band edges that are marked so", "program": "dft", "known_error": "In our tests on ten faces, ionisation energies were on average 0.4 eV off in HSE06 and 0.8 in r²SCAN, and up to 1.1 and 1.7 too low (MgO), and seven faces' affinities 0.3 and 0.4 eV off on average, and up to 0.9 and 1.2; the surface energy is untested."}, "notes": ["The band edges given are the crystal's own.", "The surface stress is rough: in our test on one face of a metal, it went from 0.8 to 1.9 N/m with the mesh and the thickness.", "The cut isn't flat, but goes round some atoms.", "The cut breaks 4.4 W–C (2.14 Å) bonds per nm², for the two new faces together.", "The slab is bare and stoichiometric. A learned potential (PET-OMat) chose its cut and starting positions, from which r²SCAN relaxed it, with its middle held. A reconstruction may have been missed.", "The values leave out spin–orbit coupling.", "The remaining notes are on the crystal's structure and ground state.", "The gap in r²SCAN is typically 20 to 30% too narrow, by our tests."], "caution": "Some of these results are doubtful; see the notes after them.", "structure": {"cell": {"a": 10.865, "c": 12.64}, "sites": [["Ni", "8h", 0.1852, 0.6852, 0], ["W", "4a", 0, 0, 0.25], ["C", "32m", 0.0658, 0.1492, 0.3452], ["N", "32m", 0.1061, 0.2252, 0.3992]], "relaxed_in": "r²SCAN", "starting_structure": "a measured one from the Crystallography Open Database", "slab": {"atoms": 114, "thickness_A": 24.7, "surface_cell": {"a": 9.95, "b": 9.95, "gamma": 66.2}}}, "values": {"surface_energy_J_per_m2": 0.61, "ionisation_energy_eV": 5.1, "electron_affinity_eV": 3.92, "ionisation_energy_hse06_eV": 5.16, "electron_affinity_hse06_eV": 2.63, "work_function_eV": 5.02, "gap_at_face_eV": 0.0, "tensile_surface_stress_averaged_over_directions_N_per_m": -0.1, "outer_atoms_move_out_from_slab_middle_A": {"C": -0.94}}, "ground_state": {"method": "r²SCAN", "program": "dft", "energy_above_hull_meV_per_atom": 420, "magnetic_order": "none"}, "notes_on_the_results": {"notes": ["Relaxing moves C atoms by up to 1.1 Å, so the values are of a face that has rearranged, and may no longer end as it was cut.", "The face has states of its own at the Fermi level. Moments or a larger reconstruction could open a gap and lower the energy.", "HSE06 was run on a mesh that is coarse for a slab with no gap, so its band edges are less sure."]}, "run_times": {"this_property": ["The learned potential PET-OMat, first guess at the structure, which DFT may not use (38 atoms): 11 s on 4 vCPUs (AMD EPYC).", "The learned potential PET-OMat, screening and relaxations of candidate slabs, 5 runs: from 1.8 min (at most 128 atoms, 1 face) to 11 min (at most 128 atoms, 9 faces) on 16 vCPUs (AMD EPYC), summing to 31 min.", "r²SCAN single point, 14 runs (cell with vacuum): from 21 s (76 atoms, 9 k-points) to 9.4 min (190 atoms, 24 k-points) on 16 vCPUs (AMD EPYC), summing to 43 min.", "r²SCAN single point, 2 runs (38 atoms): 29 s (30 k-points) and 36 s (36 k-points) on 4 vCPUs (AMD EPYC).", "r²SCAN single point, 3 runs (38 atoms): from 2.1 min (288 k-points) to 7.2 min (360 k-points) on 4 vCPUs, summing to 12 min.", "r²SCAN single point, 2 runs: 18 s (38 atoms, 42 k-points) and 5.3 min (114 atoms, 24 k-points, cell with vacuum) on 16 vCPUs (AMD EPYC).", "r²SCAN single point (38 atoms, 336 k-points): 6 s on one H100 GPU.", "r²SCAN relaxation in a fixed cell, 2 runs (cell with vacuum): 5 s (76 atoms, 4 k-points, 9 steps) and 12 s (114 atoms, 12 k-points, 7 steps) on one H100 GPU.", "r²SCAN relaxation in a fixed cell, 2 runs (cell with vacuum): 96 s (114 atoms, 2 k-points, 10 steps) and 2.3 min (76 atoms, 16 k-points, 8 steps) on 16 vCPUs.", "r²SCAN relaxation in a fixed cell, 7 runs (cell with vacuum): from 68 s (114 atoms, 4 k-points, 6 steps) to 14 min (190 atoms, 12 k-points, 10 steps) on 16 vCPUs (AMD EPYC), summing to 34 min.", "r²SCAN single point with band energies, 3 runs (cell with vacuum): from 3.7 min (114 atoms, 36 k-points, bands at 14 k-points) to 14 min (190 atoms, 24 k-points, bands at 14 k-points) on 16 vCPUs (AMD EPYC), summing to 23 min.", "r²SCAN single point with band energies, 2 runs (38 atoms, bands at 1 k-point): 19 s (16 k-points) and 23 s (3×3×3 k-mesh) on 4 vCPUs (AMD EPYC).", "HSE06 single point (38 atoms, 3×3×3 k-mesh): 25 s on 32 vCPUs (AMD EPYC).", "HSE06 single point, 3 runs (cell with vacuum): from 8.5 min (76 atoms, 9 k-points) to 18 min (114 atoms, 6 k-points) on 16 vCPUs (AMD EPYC), summing to 35 min.", "Together these used 48 vCPU-hours and 24 s of an H100.", "These runs were for 5 cuts of its faces together."]}}